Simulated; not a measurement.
{"formula": "PtAg3", "space_group": "Pm-3m", "property": "electron–phonon coupling and superconductivity", "method": {"name": "Harmonic phonons and their coupling to the electrons by linear response in PBEsol, with spin–orbit coupling, and then the isotropic Eliashberg equations, with an assumed μ* of 0.13, the conventional value (arXiv:cond-mat/9604124), which we take at the phonons' root mean square energy", "program": "dft", "known_error": "In our tests on 11 heavy superconductors it gave 0.4 to 3.4 times the measured transition temperatures, and typically 0.8 times."}, "notes": ["The mesh of phonons stands for a supercell 12 Å wide. The electrons' smearing of 0.4 eV, with which the phonons were calculated, can hide a weak charge-density wave. For the sums over the Fermi surface, the phonons and their coupling were interpolated onto a much denser mesh.", "A transition temperature of zero means that none was found down to 0.1 K.", "It's in PBEsol since we don't run r²SCAN's linear response with spin–orbit coupling."], "caution": "Some of these results are doubtful; see the notes after them.", "values": {"electron_phonon_coupling_lambda": 0.13, "lambda_by_the_element_that_moves": {"Pt": 0.04, "Ag": 0.09}, "three_lowest_branches_share_of_lambda_percent": 41, "most_strongly_coupled_share_of_the_zone_that_gives_half_of_lambda_percent": 41, "superconducting_temperature_K": 0.0, "superconducting_temperature_at_other_mu_star_K": {"0.10": 0, "0.16": 0}, "superconducting_temperature_anisotropic_K": 0.0, "sommerfeld_coefficient_with_phonon_enhancement_mJ_per_K2_per_mol_of_formula_units": 4.1, "states_of_both_spins_at_fermi_level_per_eV_per_atom": 0.38, "plasma_energy_eV": 6.7, "root_mean_square_fermi_speed_1e6_m_per_s": 0.85, "coupling_weighted_logarithmic_mean_phonon_energy_meV": 12, "coupling_weighted_root_mean_square_phonon_energy_meV": 14, "lambda_times_mean_square_phonon_energy_meV2": 27, "phonon_energy_below_which_half_of_lambda_lies_meV": 13, "highest_phonon_energy_meV": 24}, "structure": {"cell": {"a": 4.051}, "sites": [["Pt", "1a", 0, 0, 0], ["Ag", "3c", 0, 0.5, 0.5]], "relaxed_in": "r²SCAN", "starting_structure": "a calculated one from the Materials Project"}, "ground_state": {"method": "r²SCAN", "program": "dft", "energy_above_hull_meV_per_atom": 27, "magnetic_order": "none"}, "notes_on_the_results": {"notes": ["The values aren't for the structure given, but for the one to which it relaxes again in PBEsol without spin–orbit coupling, where its volume is 3.1% smaller.", "The density of states is averaged over much less than 0.1 eV, and a mean over that range differs from it.", "With an eighth of the points on the mesh for the Fermi surface, λ comes out within 1%. The full mesh's density of states is within 3% of the converged one. The phonons' own mesh wasn't refined. The phonons were calculated directly at none of the wavevectors that would double the primitive cell, so an instability there could be missed."]}, "run_times": {"this_property": ["PBEsol single point (4 atoms, 128 k-points): 4 s on 4 vCPUs (Intel Xeon).", "PBEsol relaxation, 2 runs (4 atoms, 5 steps): 8 s (9×9×9 k-mesh) and 15 s (3,456 k-points) on 4 vCPUs (Intel Xeon).", "PBEsol+SOC DFPT electron–phonon coupling with its ground state, Boltzmann resistivity and Eliashberg equations (4 atoms, 9×9×9 k-mesh, 3×3×3 q-mesh, 24×24×24 fine k- and q-mesh): 8.3 min on 60 vCPUs (Intel Xeon).", "Together these used 8.3 vCPU-hours."]}}